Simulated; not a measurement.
{"formula": "Tl2Ra2Cu2HgO8", "space_group": "I4mm", "property": "magnetic ground state among collinear orders", "method": {"name": "r²SCAN", "program": "dft", "known_error": "On insulators without a U in our tests, it told rightly whether a magnet has a net moment or is an antiferromagnet in 124 of 135, missed measured ordered moments by 0.4 μB on average, and gave an order to 9 of 22 that really have none."}, "notes": ["The moments are spins alone, and a site's is that within a sphere whose radius is about 0.4 of its atom's shortest bond.", "A label such as Cu1 counts that element's sites, in the structure's order.", "The values with spin–orbit coupling rest on a further run, with no atom moved and the spins started along c. All the others leave it out.", "Nearly all the compounds of Ra from which the hull is built are copies of like elements' compounds, so a missing competing phase is likelier than usual.", "r²SCAN binds monovalent Cu in oxides too weakly against divalent Cu and the metal, by about 0.1 eV for each Cu atom in our test against measurement. So it makes Cu₂O unstable against CuO and Cu, though the real one is stable.", "The ground state's band edges weren't searched for again with spin–orbit coupling, so its gap with that may be too wide. The ground state's two gaps alone don't show whether spin–orbit coupling has inverted the bands."], "caution": "Some of these results are doubtful; see the notes after them.", "structure": {"cell": {"a": 3.897, "c": 29.802}, "sites": [["Tl", "2a", 0, 0, 0], ["Tl", "2a", 0, 0, 0.2831], ["Ra", "2a", 0, 0, 0.1265], ["Ra", "2a", 0, 0, 0.8737], ["Cu", "2a", 0, 0, 0.4472], ["Cu", "2a", 0, 0, 0.5536], ["Hg", "2a", 0, 0, 0.7106], ["O", "2a", 0, 0, 0.2166], ["O", "2a", 0, 0, 0.3516], ["O", "2a", 0, 0, 0.641], ["O", "2a", 0, 0, 0.781], ["O", "4b", 0, 0.5, 0.0472], ["O", "4b", 0, 0.5, 0.4497]], "relaxed_in": "r²SCAN", "starting_structure": "a guess, made by putting other elements into another crystal's structure, with its cell estimated from like compounds, by learned potentials and a fit to DFT's volumes"}, "values": {"magnetic_order": "antiferromagnetic", "kind_of_order_is_decided_in_this_method": true, "net_moment_μB_per_formula_unit": 0.0, "site_moments_μB": {"Cu1": [0.49, -0.49], "Cu2": [0.5, -0.5]}, "with_spin_orbit": {"sizes_of_spin_moments_μB": {"Cu": 0.5}}, "without_it_on_the_same_k_points": {"sizes_of_spin_moments_μB": {"Cu": 0.5}}, "list_of_orders": [{"order": "the ground state's order (spins opposed in all of the Cu1–Cu2 pairs at 3.18 Å, all of the Cu1–Cu1 pairs at 3.89 Å and all of the Cu2–Cu2 pairs at 3.89 Å)", "energy_meV_per_magnetic_atom": -66}, {"order": "spins opposed in none of the Cu1–Cu2 pairs at 3.18 Å, all of the Cu1–Cu1 pairs at 3.89 Å and all of the Cu2–Cu2 pairs at 3.89 Å", "energy_meV_per_magnetic_atom": -59}, {"order": "no moments", "energy_meV_per_magnetic_atom": 0}]}, "ground_state": {"method": "r²SCAN", "program": "dft", "energy_above_hull_meV_per_atom": 44}, "notes_on_the_results": {"notes": ["By their coarse meshes of k-points, the list's energies can be several meV off.", "Spins are opposed in all of the Cu1–Cu2 pairs at 3.17 Å and in all of the Cu1–Cu1 pairs at 3.90 Å. The pairs that O bridges at over 140° are Cu–O–Cu at 3.90 Å (169 to 176°), all opposed.", "This is the lowest state found from ten collinear starts. The list's distances and energies, per Cu, are from rougher runs with fewer k-points, on the structure relaxed from parallel spins. With the two compared states relaxed and with the full k-points, this state lies 69 meV per Cu below the state without moments.", "Without a U, the gap in r²SCAN of a compound with moments on an open d shell can be several times too narrow."]}}